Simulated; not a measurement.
{"formula": "PtOF2", "space_group": "Pca2_1", "property": "point defect", "of": {"defect": "Pt vacancy"}, "method": {"name": "HSE06 supercell at one k-point, with the atoms held where r²SCAN+rVV10 left them after a search in PBEsol, and corrected for its size", "program": "VASP 6.6.1, with our DFT code for the band gap and the permittivities, and pydefect 0.10.1 for the correction"}, "notes": ["Charges from +2 to −4 were calculated, in a supercell of 64 atoms whose images lie 9.8 Å apart. There, at one mean-value k-point, away from Γ, VASP relaxed 59 defect structures with PBEsol, and then, with r²SCAN+rVV10, the best at each charge that the defect held. A relaxation stops, often at its first step in the second functional, once it is predicted to gain under 4 meV more in the first or 8 meV in the second, and that gain is counted. One that runs out of steps may have up to 50 meV left. The size correction (after Kumagai and Oba) uses a static permittivity of 4.4 to 8.6 by axis.", "At a charge of −2 or above, the vacancy's holes can bond the anions around it in many ways. So further starting structures brought those anions together, or moved one towards the empty site. The most promising new structures, if any, were also relaxed in r²SCAN+rVV10, and count where it finds them clearly lower. A still lower one isn't ruled out.", "Only the nearest neighbours are listed, so longer bonds may be left out.", "In such a compound of Pt, HSE06's gap may be too wide as well as too narrow, and the levels' depths err with it.", "The remaining notes are on the crystal's structure and ground state.", "With spin–orbit coupling a gap in r²SCAN+rVV10 is usually too narrow, so it needn't be nearer the real one than the gap without."], "caution": "Some of these results are doubtful; see the notes after them.", "values": {"host_band_gap_eV": 2.42, "stable_charges": [0, -1, -2], "transition_levels": [{"charges": "0/-1", "above_valence_band_eV": null, "below_conduction_band_eV": null}, {"charges": "-1/-2", "above_valence_band_eV": 1.65, "below_conduction_band_eV": 0.76}]}, "structure": {"cell": {"a": 4.895, "b": 7.478, "c": 4.938}, "sites": [["Pt", "4a", 0.007, 0.1625, 0], ["O", "4a", 0.1461, 0.0721, 0.3508], ["F", "4a", 0.1541, 0.3816, 0.1218], ["F", "4a", 0.1644, 0.7339, 0.1675]], "relaxed_in": "r²SCAN+rVV10", "starting_structure": "a calculated one from the Open Quantum Materials Database"}, "ground_state": {"method": "r²SCAN+rVV10", "program": "our DFT code", "energy_above_hull_meV_per_atom": 40, "magnetic_order": "none"}, "notes_on_the_results": {"notes": ["VASP then ran HSE06 on six of the defect's structures and on the perfect cell, with the atoms held. Those are the states that were stable in r²SCAN or might become so, and the hybrid hasn't tested any other charge. The valence-band top is the perfect cell's highest level, moved by r²SCAN's step from its k-point to the true top, and the gap of 2.4 eV is HSE06's by our DFT code. These values leave out spin–orbit coupling, which narrows the ground state's gap by 0.18 eV.", "A carrier that is widely spread in r²SCAN isn't shown to be localised in the hybrid. In so small a cell its exchange with itself and the size correction then make its level too deep, so that isn't settled. In our tests such acceptors came out 0.15 to 0.35 eV deeper than measured.", "As the Fermi level rises through the gap, the defect's charge goes from 0 to −1, then −2. (0/−1) isn't settled, and came out 0.22 eV above the valence-band top and 2.20 eV below the conduction-band bottom. (−1/−2) lies 1.65 eV above the valence-band top and 0.76 eV below the conduction-band bottom. No positive state was found to be stable in the gap.", "Counting from the valence-band top, the study from r²SCAN+rVV10's energies, in the same gap, has (0/−1) not settled; (−1/−2) at 2.01 eV.", "At a charge of −2, one F atom nearby moves 1.5 Å, and then has 1 O at 1.46 Å. At a charge of −1, with one unpaired electron and 61% of the atoms' spin on one O, one F atom nearby moves 1.5 Å, and then has 1 O at 1.45 Å. At a charge of 0, one F atom nearby moves 1.6 Å, and then has 1 O at 1.48 Å.", "At a charge of 0, HSE06 leaves a force of 2.0 eV/Å, net of any in the perfect cell, on an atom, so that state might gain up to some tenths of an eV by relaxing.", "The remaining notes are on the crystal's structure and ground state.", "In our tests on compounds of Rh, Ir, Pd, Pt or Au with oxygen or a halogen, so narrow a gap in r²SCAN+rVV10 was typically 45 to 65% narrower than HSE06's, which may itself be too wide."], "on_the_method": {"known_error": "This sort of defect wasn't checked systematically, but donors' levels deeper than 0.1 eV were 0.3 eV from measured ones on average, and anion vacancies' 0.5 eV."}}, "run_times": {"this_property": ["Our DFT code, r²SCAN single point, 2 runs (16 atoms): 10 s (75 k-points) and 19 s (216 k-points) on 4 vCPUs (AMD EPYC).", "Our DFT code, r²SCAN single point with band energies (16 atoms, 75 k-points, bands at 95 k-points): 14 s on 16 vCPUs (AMD EPYC).", "Our DFT code, r²SCAN single point with band energies (16 atoms, 75 k-points, bands at 28 k-points): 15 s on 4 vCPUs (AMD EPYC).", "Our DFT code, HSE06 single point with band energies (16 atoms, 96 k-points, bands at 1 k-point): 93 s on 16 vCPUs (AMD EPYC).", "Our DFT code, r²SCAN single point with band energies (16 atoms, 96 k-points, bands at 4 k-points): 16 s on 4 vCPUs (AMD EPYC).", "Our DFT code, r²SCAN DFPT Γ-point phonons, permittivity and Born charges with their ground state (16 atoms, 150 k-points, further k-points of its own for the field's response): 90 s on 16 vCPUs (AMD EPYC).", "pydefect, finite-size charge corrections, 59 runs: 2 to 4 s each on 4 vCPUs, summing to 2.2 min.", "Its runs, timed or not, include those on the perfect crystal, and the semilocal search for the defect's structures."]}}